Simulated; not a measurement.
{"property": "capture of carriers at a defect's level", "host": "bulk 2H-WSe₂", "formula": "WSe2", "space_group": "P6_3/mmc", "defect": "Ti on a site of W", "symbol": "Ti_W", "level": "(-1/-2)", "series": ["Capture at the levels of Ti_W in bulk 2H-WSe₂", "Capture at the (-1/-2) level of Ti_W in bulk 2H-WSe₂, alone and with a neighbouring defect", "Capture at the (-1/-2) level of defects on a site of W in bulk 2H-WSe₂", "Capture at the (-1/-2) level of Ti on a cation's site, in several hosts"], "method": "Every value is calculated by DFT, and not measured, in our plane-wave PAW DFT code. Each is under its method's name: the screened hybrid HSE06; DD-r²SCAN, which is r²SCAN with a share of 1/ε∞ = 0.084 of unscreened exact exchange; the middle-range hybrid HISS; or plain r²SCAN, whose gap is too narrow. The cell has 120 sites, on the measured lattice (Schutte et al., Journal of Solid State Chemistry, 1987, doi:10.1016/0022-4596(87)90057-0), with one mean-value k-point and smooth cutoffs centred on 330 eV (HSE06 and HISS) and 360 eV (DD-r²SCAN and r²SCAN). The defect's runs and the band edges take large frozen cores for Se. Each charge's start came from a search of many sites, shapes and spins in r²SCAN and HSE06, on an earlier build. HSE06 relaxed those starts. To find two states that a downhill path joins, one charge's structure is then given the other charge and relaxed. Each method relaxed both states at those spins, and followed each along the line through the minima, with closed shells kept unpolarised. Lower electronic states were searched for at both minima's structures, and not at the other points. The points take a looser SCF tolerance than the default, which moved a test's energy by under 0.2 meV. Where the carrier leaves its orbital on the defect, the difference of the two curves is extended as a straight line. Levels have Kumagai and Oba's correction (Phys. Rev. B 89, 195205), and count from that method's own band edges. The ions beyond the cell are added, as a second vibration that a point charge displaces, to the relaxation energies, Huang–Rhys factors, light, barriers and cross-sections. Cross-sections follow Alkauskas, Yan and Van de Walle (Phys. Rev. B 90, 075202), on each method's anharmonic curves. All take HSE06's electron–phonon coupling with the bands within 26 meV of the edge, uncorrected for the cell's charge, and a point charge's Sommerfeld factor at HSE06's harmonic mean mass. That analysis is by our own code. There is no spin–orbit coupling, dispersion term, vibrational entropy or narrowing of the gap by vibrations.", "lab_check": {"result": "This kind missed most of the marks that were set before it was compared with measurements. Only its levels passed. The figures are HSE06's, mostly for Si, Ge and GaN, and no gate oxide or silicon nitride was checked.", "levels": "Passed in HSE06 and DD-r²SCAN, and missed in the other two. 55 of 57 were found, and missed by 0.13 eV on average (10% of the gap), and by up to 0.67. DD-r²SCAN's missed by 0.13, HISS's by 0.18 and r²SCAN's by 0.28. Differences within a host missed by 0.14 eV, which is 90% of their mean size, though those over 0.2 eV had the right sign in 93% of pairs. The only three in oxides (Ga₂O₃ and ZnO) were all about 0.4 eV too shallow (34 to 71% of their depth). HSE06's gaps of GaN and AlN are 8% too narrow, and the other hybrids' 5 to 16% too wide. Oxides' gaps may be further off.", "relaxation_energies": "Missed. 20 were too large by 0.17 eV on average (53% of the measured mean), as an offset and not a factor, and the other hybrids' were larger still. In GaN about 0.07 eV of that comes from how the measured ones are defined. Changes within a host were good to 28%, and those over 0.1 eV had the right sign in 96% of pairs. Ten phonon energies were 37% too low, largely as they leave out the ions beyond the cell.", "light": "Missed. All 16 energies were too low, by 0.45 eV on average (17%; DD-r²SCAN's missed by 12% and HISS's by 11%) and by up to 1.3 in ZnO, though changes over 0.2 eV within a host all had the right sign. Ten widths in GaN were within 11% on average, but their order was unreliable.", "cross_sections": "Missed badly. 30 of 44 got a value. The 16 that release under three times their relaxation energy were off by a median factor of 10, and by up to 10⁵. The other 14 were off by a median factor of about 6,000, and by up to 10¹⁰ or more, nearly all too low, as were all 7 at attractive centres.", "barriers": "Missed. The cross-sections' own had a value for only 11, which missed by 0.02 eV on average, or as much as their size. Of the 16 classical barriers on the curves, 8 were under 0.1 eV, and the rest were 0.12 to 2.3 eV. So a high barrier or a small cross-section here doesn't show that the real capture is slow."}, "known_error": "A random sample, of 69 levels of 25 defects, was repeated in HSE06 in a cell about twice as large, at one k-point. In gaps over 2 eV the levels moved by 0.3% of the gap on average, the relaxation energies by 1.5% of their mean and the barriers by 5% of theirs. In narrower gaps those were 1.3%, 7% and 27%, the last mostly in a few cases. Cross-sections typically moved under twofold, but at worst by over 10⁵ (in Ge). By the later, fuller set of those repeats, about one in nine distances between the minima, and one in seven Huang–Rhys factors, moved by 10% or more. Searching 26 crossings in all coordinates changed their barriers by about 20% of their mean, and lowered 5 by over 0.1 eV. In a small cell, VASP's HSE06 repeated 172 sums of the two relaxation energies to 0.3% of their mean in the wider gaps, and to 0.5% in the narrower. In one more it ended in another electronic state, and was 55% higher. A barrier that rests on an extended curve is rough. Searching 61 defects again, with three times the random moves, found a lower state at 7 of their 183 stable charges (4%).", "definitions": "Q is the mass-weighted distance along the straight line from the higher charge's minimum (x = 0) to the lower's (x = 1). A charge's relaxation energy is its energy at the other's structure above its own minimum. Its phonon energy is from the cell's curvature along Q about that minimum, and its Huang–Rhys factor counts the phonons in its relaxation. A barrier on the curves is the least classical energy at which the two states meet, with the carrier at its band's edge. Tunnelling or a crossing off the line can make a real activation energy far lower, and a repulsive centre's field adds to it. Marcus's is (released − λ)²/4λ, for the mean relaxation energy λ, where the two are within twofold. A capture is inverted if it releases more than the final charge's relaxation energy. Light's energies are vertical ones, between the level and that band's edge. They're given where they lie in the gap and both charges keep the carrier on the defect, and don't show that it glows. A width is at half height, for a Gaussian. It takes one vibration along the line for all those in the cell, and so is narrower than they would give wherever soft and stiff ones both take part. A cross-section is for direct capture by many phonons alone, into one final structure, and is the coefficient over √(3kT/m), with the density-of-states mass. It leaves out capture through excited or hydrogen-like states, other vibrations, Auger capture and light, so a real one can be far larger. The carrier is taken to be in its band, though many oxides trap holes by themselves. A host's atom between the sites, with an empty site beside it, has sometimes just swung aside by about 1 Å, with its bonds whole. A small v is a vacancy.", "notes_with_values_in_HSE06_unless_they_name_another_method": ["Some of these results are doubtful; see the notes after them."], "band_gap_eV": {"HSE06": 1.44, "DD-r²SCAN": 1.45, "HISS": 1.54, "r²SCAN": 1.08}, "distance_between_the_minima_u½Å": {"HSE06": 1.13, "DD-r²SCAN": 0.78, "HISS": 1.45, "r²SCAN": 0.68}, "longest_move_of_an_atom_Å": {"HSE06": 0.04, "DD-r²SCAN": 0.02, "HISS": 0.06, "r²SCAN": 0.02}, "states": [{"charge": -1, "net_spin_μB": 1, "structure_in_HSE06": "One Ti lies on a 6-fold site of W, with 6 Se at 2.50 to 2.53 Å.", "relaxation_energy_eV": {"HSE06": 0.03, "DD-r²SCAN": 0.02, "HISS": 0.06, "r²SCAN": 0.02}, "phonon_energy_meV": {"HSE06": 16, "DD-r²SCAN": 16, "HISS": 17, "r²SCAN": 16}, "Huang_Rhys_factor": {"HSE06": 1.7, "DD-r²SCAN": 1.2, "HISS": 3.7, "r²SCAN": 0.92}}, {"charge": -2, "net_spin_μB": 0, "structure_in_HSE06": "One Ti lies on a 6-fold site of W, with 6 Se at 2.51 to 2.52 Å.", "relaxation_energy_eV": {"HSE06": 0.05, "DD-r²SCAN": 0.02, "HISS": 0.08, "r²SCAN": 0.02}, "phonon_energy_meV": {"HSE06": 18, "DD-r²SCAN": 17, "HISS": 18, "r²SCAN": 16}, "Huang_Rhys_factor": {"HSE06": 2.7, "DD-r²SCAN": 1.2, "HISS": 4.4, "r²SCAN": 0.94}}], "agreement_between_methods": {"the_level_lies": {"in the gap's lower half": "HSE06, DD-r²SCAN, HISS and r²SCAN"}, "the_electron's_capture_is": {"inverted": "HSE06, DD-r²SCAN, HISS and r²SCAN"}, "the_hole's_capture_is": {"inverted": "HSE06, DD-r²SCAN, HISS and r²SCAN"}, "range_of_λ_among_the_hybrids_as_percent_of_its_mean": 116}, "atoms_in_HSE06": {"orbital_that_takes_the_carrier": "By Löwdin's projections at x = 0.5 and one k-point, which can make like atoms differ, it has 15% on Ti1 (mostly d), 15% on W5 (mostly d), 14% on W4 (mostly d) and 5% on W2 (mostly d), and 8% on the half of the atoms that is furthest from the defect.", "bonds_and_near_distances_that_change_most_Å_from_-1_to_-2": ["Se2–Ti1 2.496 → 2.514", "Se1–Ti1 2.496 → 2.514", "Se4–Ti1 2.532 → 2.514", "Se3–Ti1 2.532 → 2.514", "Se5–Ti1 2.533 → 2.515", "Se6–Ti1 2.533 → 2.516"], "columns": "atom | place at x = 0, in Å from the defect's middle | move to x = 1, in Å | moments at x = 0 and 1, in μB | Bader charges likewise", "nearest_atoms": ["Ti1 | 0.00 0.00 0.00 | 0.04 -0.02 0.00 | 0.15 0.00 | 1.58 1.56", "Se1 | -1.62 0.93 1.65 | 0.01 -0.01 -0.01 | 0.01 0.00 | -0.70 -0.71", "Se2 | -1.62 0.93 -1.65 | 0.01 -0.01 0.01 | 0.01 0.00 | -0.70 -0.71", "Se3 | 0.04 -1.94 1.63 | 0.00 0.01 0.02 | 0.03 0.00 | -0.69 -0.71", "Se4 | 0.04 -1.94 -1.63 | 0.00 0.01 -0.02 | 0.03 0.00 | -0.69 -0.71", "Se5 | 1.70 0.94 -1.63 | -0.01 -0.01 -0.02 | 0.03 0.00 | -0.69 -0.71", "Se6 | 1.70 0.94 1.63 | -0.01 -0.01 0.02 | 0.03 0.00 | -0.69 -0.71", "W1 | -1.61 2.84 0.00 | -0.01 0.00 0.00 | 0.06 0.00 | 1.15 1.14", "W2 | -3.27 -0.03 0.00 | 0.00 0.01 0.00 | 0.06 0.00 | 1.15 1.14", "W3 | 1.69 2.85 0.00 | 0.00 -0.01 0.00 | -0.01 0.00 | 1.15 1.14", "W4 | 1.67 -2.92 0.00 | 0.01 0.04 0.00 | 0.23 0.00 | 1.19 1.14", "W5 | 3.37 0.01 0.00 | -0.03 -0.03 0.00 | 0.23 0.00 | 1.19 1.14"]}, "curves_in_HSE06": {"columns": "x | Q in u½Å | the cell's energy in eV above its own minimum, of Ti_W(-1) | of Ti_W(-2). Brackets mark a point that the curve leaves out, as one charge's electrons are changing their state there or before it, and a dash one that wasn't obtained.", "points": ["-7.66 | -8.69 | 2.590 | 3.276", "-5.60 | -6.35 | 1.393 | 1.944", "-3.70 | -4.19 | 0.604 | 1.003", "-2.01 | -2.28 | 0.174 | 0.418", "0.00 | 0.00 | 0.000 | 0.047", "0.25 | 0.28 | 0.002 | 0.026", "0.50 | 0.57 | 0.008 | 0.012", "0.75 | 0.85 | 0.016 | 0.003", "1.00 | 1.13 | 0.026 | 0.000", "2.72 | 3.09 | 0.175 | 0.142", "4.53 | 5.14 | (0.604) | 0.607", "6.32 | 7.17 | – | 1.412", "8.14 | 9.23 | – | 2.620"]}, "host_crystal": {"primitive_cell_Å": ["3.2820 0.0000 0.0000", "-1.6410 2.8423 0.0000", "0.0000 0.0000 12.9600"], "supercell_matrix": [[0, -4, 0], [1, 0, 1], [-5, -3, 0]], "nearest_image_Å": 13.1, "means_over_directions_in_r²SCAN": {"optical_permittivity": 11.97, "static_permittivity": 12.1, "mean_longitudinal_optical_phonon_meV": 32}, "masses_of_one_band_and_valley_in_HSE06": {"electron": {"density_of_states": 0.44, "harmonic_mean": 0.44}, "hole": {"density_of_states": 0.75, "harmonic_mean": 0.74}}}, "notes_on_the_results": {"notes_with_values_in_HSE06_unless_they_name_another_method": ["In HSE06 and DD-r²SCAN the level stops moving along the line before it reaches the valence band. An excited state, which an extended curve may follow, or other motions could still take it there, so this doesn't show that holes are captured slowly.", "In HSE06 the carrier moves to other atoms on the way to the valence band, and the curves follow it. Its first orbital might still reach the band.", "In HISS the range of the hole's barrier includes an extension from a point at which two orbitals seem to mix, which tends to be too high.", "In HISS the carrier changes its orbital on the defect between the minima. The curves keep to one orbital, so barriers beyond that change are less sure."]}, "run_times": ["HSE06 relaxation and search for lower electronic states in our DFT code, 3 runs (120 atoms): 23 to 36 s each on one H100.", "HSE06 in our DFT code: both charges' relaxations, the points of both curves, and the searches for lower electronic states (120 atoms): 145 s on one H100.", "HSE06 relaxation of the perfect supercell, and band edges in the primitive cell, in our DFT code (120 atoms): 12 s on one H100.", "HSE06 electron–phonon couplings with the band edges in our DFT code (120 atoms): 117 s on one H100.", "DD-r²SCAN in our DFT code: both charges' relaxations, the points of both curves, and the searches for lower electronic states (120 atoms): 158 s on one H100.", "DD-r²SCAN relaxation of the perfect supercell, and band edges in the primitive cell, in our DFT code (120 atoms): 22 s on one H100.", "HISS in our DFT code: both charges' relaxations, the points of both curves, and the searches for lower electronic states (120 atoms): 209 s on one H100.", "HISS relaxation of the perfect supercell, and band edges in the primitive cell, in our DFT code (120 atoms): 25 s on one H100.", "r²SCAN in our DFT code: both charges' relaxations, the points of both curves, and the searches for lower electronic states (120 atoms): 674 s on 32 vCPUs (AMD EPYC 9755).", "r²SCAN relaxation of the perfect supercell, and band edges in the primitive cell, in our DFT code (120 atoms): 14 s on 32 vCPUs (AMD EPYC 9755)."]}